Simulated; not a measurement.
{"what": "Modifying a surface, as before an etch: added HF, on a rearranged form of hydroxylated tetragonal SrTiO₃(001), SrO-ended, with OH that bridge two Sr and lattice OH", "coverage": "8 HF molecules in the cell, which is 6.6 per nm², or 2 for each (1×1) cell of the unreconstructed face (a tetragonal cell, with twice the cubic one's area)", "series": "The coverage changes, through 1, 2, 4, 6 and 8 in the cell.", "method": "Plane-wave PAW DFT in our DFT code, with a smooth cutoff centred on 570 eV, a Γ-centred 2×2 mesh, a dipole correction, and Gaussian smearing of 0.02 eV, extrapolated to zero. Slabs and gases were relaxed in r²SCAN+rVV10. RPBE, rev-vdW-DF2 and HSE06 are single points on the r²SCAN+rVV10 structures and lattice, and of those only rev-vdW-DF2 has dispersion. The cell keeps the untreated lattice, so a modified layer can be strained. Energies have no zero-point, thermal or spin–orbit terms, and none is a barrier. Each slab's energy had a search for lower electronic states, spin-polarised ones included (a lighter one in HSE06). Each gas is the lowest of a few shapes, in each functional's own lowest spin, which needn't be the measured ground state.", "starting_surface": "Sr₂₄Ti₁₆H₁₆O₆₄, over 121.1 Å². The slab was cut from the bulk crystal, with 5 planes, of which the lowest 2 are held. Water was split on it, at places that were sought with the learned potential PET-MAD and ranked in r²SCAN+rVV10. Its back has the same ending, which is held too. This slab is the plain cut of the crystal's low-temperature form, and leaves out any reconstruction of the real face. Its octahedra have turned to tilt mainly about an axis in the plane, unlike the bare slab's. Its indices are the cubic cell's. All that, and any count in its name, describes the surface as it was first made. A further search with nothing added, on learned potentials and then in DFT, found a rearranged form, which is the start here. Its energy against the first, in eV a cell, is -0.54 in r²SCAN+rVV10, -0.67 in RPBE and -0.52 in rev-vdW-DF2. Back bonds broken: none. New ones: none. A real surface needn't have this form.", "search": "Basin hopping with short anneals, on the learned potentials PET-MAD-XS and PET-MAD-S (1.6), which have no spin, tried 15,014 structures, with the added atoms on the surface, in its bonds and beneath it. From the lowest, 400 more were tried on another learned potential. The lowest from a search that began on the surface as it was first made was a start and a candidate too. The lowest structures with other added elements were also tried here, first on a learned potential. The surface's own atoms could move, but none was added or lost. A structure didn't count if a molecule had come off (but for a hydride that hydrogen bonds hold), if two like added atoms had bonded, if one lay among the held atoms, or if it stood over 6 Å above the starting top. DFT calculated 22 of them and relaxed 16, with PET-MAD-S choosing the optimiser's steps. The lowest in this cell needn't be the real surface's form, nor one that it can reach.", "known_errors": "This surface's values haven't been checked against measurements. On elemental metals, r²SCAN+rVV10 overbound 14 measured adatoms by a mean 12% of their bonds (0.41 eV), and RPBE erred by 5%. Against nine measured enthalpies of reactions among main-group gases, the bare electronic energies were off by a mean 2% (0.16 eV) in r²SCAN+rVV10, 8% in RPBE, 5% in rev-vdW-DF2 and 2% in HSE06. Against four of tungsten's fluorides, which also lack spin–orbit coupling, r²SCAN+rVV10 overbound by a mean 7% (0.9 eV). Removal energies haven't been checked against measurements, and aren't etch rates. They can jump by several eV between coverages, with how well the hole heals. Of about 1,600 whose remaining atoms another calculation also reached, a fifth were over 10% lower with the rest in its lowest known form. RPBE's removal energies can be far below the others'. In one test each on Si, TiN and HfO₂, relaxing the slabs in RPBE at its own volume raised them by 1, 5 and 19% (up to 0.65 eV), which closed under a fifth of that difference. A second search, twice as hard and from another seed, ended over 0.05 eV a cell above or below the first in 3 of 78 plain overlayers, and in 33 of 76 rebuilt layers. Those 33 differed by a median 3% of the mean reaction energy (0.04 eV), and four by over 10%. On the same structures and one k-point, VASP differed from our DFT code by a mean 0.7% in both 173 reaction energies (0.01 eV) and 100 removal energies (0.03 eV). Lower structures can still have been missed. A rebuilt layer's shift of levels depends on the structure that its search ended in, which all the methods share. In 76 such layers a second search moved it by a mean 22% (0.24 eV) in r²SCAN+rVV10, and by up to 2 eV, with a change of sign. It moved 78 plain overlayers' shifts by a mean 4%, and seven of those by 0.05 to 0.5 eV.", "lowest_structure_in_r²SCAN+rVV10": "Back bonds broken in the cell: 6 (6 of them to the starting surface's bridging OH, NHₓ or F). Added atoms that lie beneath a neighbour, other than H on N, O or a halogen: 0. Still whole: 0 of the 8 HF. New bonds among the surface's own atoms: 2 Sr–O. Formed, and still on the surface: 6 H₂O (6 bonded to an atom of the surface).", "reaction_energies_eV (negative is downhill)": [{"reaction": "HF(g) → HF(surface, split or whole)", "mean_from_the_starting_surface": {"r²SCAN+rVV10": -1.67, "RPBE": -1.14, "rev-vdW-DF2": -1.49, "HSE06": -1.4}, "methods_on_its_sign": "they agree", "mean_from_6_to_8_in_the_cell": {"r²SCAN+rVV10": -1.55, "RPBE": -0.88, "rev-vdW-DF2": -1.33, "HSE06": -1.26}}], "taking_off_an_atom": {"about": "The energy to take one atom of the surface into the gas, alone or with ligands from within 5 Å. PET-MAD-S ranked up to 12 unlike atoms that have enough within that reach, mostly with only their own and the nearest others, and DFT relaxed what the easiest of those left behind. That had no further search, so each value is an upper bound on its reaction's energy in this cell. A lone atom was taken from a modified site. Bonds and moves are net changes, since a like atom can drop into the hole. Only these products were tried.", "from_this_surface": [{"leaves_as": "SrF₂(g)", "its_unpaired_electrons_in_r²SCAN+rVV10": 0, "energy_eV": {"r²SCAN+rVV10": 4.72, "RPBE": 2.64, "rev-vdW-DF2": 4.13, "HSE06": 3.71}, "methods_on_the_sign": "they agree", "bonds_cut": {"Sr–O": 2, "Sr–F": 4}, "net_bonds_gained_by_the_rest": {"Sr–O": 1}, "its_ligands": "It had 2 of its 2 ligands already.", "atoms_tried": 5, "largest_move_of_the_rest_Å": 0.98}, {"leaves_as": "TiF₄(g)", "its_unpaired_electrons_in_r²SCAN+rVV10": 0, "energy_eV": {"r²SCAN+rVV10": 6.99, "RPBE": 3.8, "rev-vdW-DF2": 6.09, "HSE06": 5.54}, "methods_on_the_sign": "they agree", "bonds_cut": {"Sr–F": 10, "Ti–O": 6, "Ti–F": 1}, "net_bonds_gained_by_the_rest": {"Sr–O": 6}, "its_ligands": "It had none of its 4 ligands, and took 4 from other atoms.", "atoms_tried": 1, "largest_move_of_the_rest_Å": 4.16}, {"leaves_as": "H₂O(g)", "its_unpaired_electrons_in_r²SCAN+rVV10": 0, "energy_eV": {"r²SCAN+rVV10": 0.96, "RPBE": 0.27, "rev-vdW-DF2": 0.79, "HSE06": 0.61}, "methods_on_the_sign": "they agree", "bonds_cut": {"Sr–O": 1}, "its_ligands": "It had 2 of its 2 ligands already.", "atoms_tried": 6, "largest_move_of_the_rest_Å": 0.3}]}, "the_modified_layer": {"about": "All in r²SCAN+rVV10, as means over each group. For the surface's own atoms, two numbers are the values before and after the modification. Bonds are judged by distance. A back bond joins two of the starting surface's atoms, other than H and terminal groups, and counts as broken once it's 25% longer or another atom has gone into it. ICOHP (more negative for a stronger covalent bond, and not a bond energy) and the bond order ICOBI come from our DFT code's own, still provisional projection, and compare only between bonds of the same elements. Bader's charges are left out where their basins are in doubt. Löwdin's depend on the projection, and show only trends. An H on an anion can lie near enough to Sr to count as bonded to it, here and in the removals, which is only a contact.", "added_atoms": [{"atoms": "6 F, bonded to 2 Sr", "height_over_those_Å": 1.51, "Bader_charge_e": -0.83, "Löwdin_charge_e": -0.71, "F–Sr": {"length_Å": 2.495, "range_Å": [2.39, 2.61], "ICOHP_eV": -0.84, "ICOBI": 0.09}}, {"atoms": "2 F, bonded to 4 Sr and 1 Ti", "height_over_those_Å": 0.29, "Bader_charge_e": -0.83, "Löwdin_charge_e": -0.67, "F–Sr": {"length_Å": 2.681, "range_Å": [2.57, 2.81], "ICOHP_eV": -0.51, "ICOBI": 0.05}, "F–Ti": {"length_Å": 2.054, "ICOHP_eV": -2.77, "ICOBI": 0.29}}, {"atoms": "8 H, bonded to 1 O", "height_over_those_Å": 0.3, "Bader_charge_e": 0.63, "Löwdin_charge_e": 0.4, "H–O": {"length_Å": 0.98, "ICOHP_eV": -9.33, "ICOBI": 0.74}}], "lowest_and_highest_added_atom_over_the_starting_top_Å": [-2.57, -0.06], "mean_distance_to_the_nearest_like_added_atom_Å": {"F": 2.8, "H": 3.6}, "the_surface's_atoms": [{"atoms": "6 O, bonded to 1 H of the added atoms", "rise_Å": 0.34, "Bader_charge_e": [-1.32, -1.29], "change_of_Löwdin_charge_e": 0.18, "back_bonds_an_atom": {"before": 2.3, "kept": 2.0, "broken": 0.3, "new": {"Sr": 0.7}}, "kept_back_bonds": {"to": "Sr, Ti", "length_Å": [2.427, 2.648], "ICOHP_eV": [-1.98, -1.15], "ICOBI": [0.305, 0.145]}}, {"atoms": "2 lifted O, bonded to 1 H of the added atoms", "rise_Å": 2.07, "Bader_charge_e": [-1.41, -1.26], "change_of_Löwdin_charge_e": 0.24, "back_bonds_an_atom": {"before": 3.0, "kept": 1.0, "broken": 2.0, "new": {"Sr": 1.0}}, "kept_back_bonds": {"to": "Sr", "length_Å": [2.533, 2.892], "ICOHP_eV": [-0.95, -0.58], "ICOBI": [0.126, 0.055]}}, {"atoms": "2 Sr, bonded to 1 F of the added atoms", "rise_Å": 0.16, "Bader_charge_e": [1.63, 1.67], "change_of_Löwdin_charge_e": 0.0, "back_bonds_an_atom": {"before": 6.0, "kept": 6.0, "new": {"O": 2.0}}, "kept_back_bonds": {"to": "O", "length_Å": [2.602, 2.689], "ICOHP_eV": [-0.78, -0.67], "ICOBI": [0.101, 0.079]}}, {"atoms": "2 Sr, bonded to 2 F of the added atoms", "rise_Å": 0.13, "Bader_charge_e": [1.63, 1.66], "change_of_Löwdin_charge_e": 0.0, "back_bonds_an_atom": {"before": 6.0, "kept": 6.0, "new": {"O": 1.0}}, "kept_back_bonds": {"to": "O", "length_Å": [2.599, 2.745], "ICOHP_eV": [-0.79, -0.6], "ICOBI": [0.102, 0.069]}}, {"atoms": "2 Sr, bonded to 3 F of the added atoms", "rise_Å": 0.12, "Bader_charge_e": [1.63, 1.66], "change_of_Löwdin_charge_e": 0.01, "back_bonds_an_atom": {"before": 6.0, "kept": 5.0, "broken": 1.0, "new": {"O": 1.0}}, "kept_back_bonds": {"to": "O", "length_Å": [2.615, 2.722], "ICOHP_eV": [-0.75, -0.61], "ICOBI": [0.096, 0.069]}}, {"atoms": "2 Sr, bonded to 4 F of the added atoms", "rise_Å": 0.27, "Bader_charge_e": [1.63, 1.67], "change_of_Löwdin_charge_e": 0.01, "back_bonds_an_atom": {"before": 6.0, "kept": 5.0, "broken": 1.0}, "kept_back_bonds": {"to": "O", "length_Å": [2.612, 2.833], "ICOHP_eV": [-0.72, -0.52], "ICOBI": [0.092, 0.058]}}, {"atoms": "2 Ti, bonded to 1 F of the added atoms", "rise_Å": -0.06, "Bader_charge_e": [2.33, 2.32], "change_of_Löwdin_charge_e": -0.01, "back_bonds_an_atom": {"before": 6.0, "kept": 5.0, "broken": 1.0}, "kept_back_bonds": {"to": "O", "length_Å": [1.93, 1.92], "ICOHP_eV": [-4.83, -4.97], "ICOBI": [0.715, 0.734]}}], "broken_back_bonds_in_the_cell": 6}, "levels_eV": {"about": "The edges are the highest filled and lowest empty levels on the mesh, from the vacuum over the top face. The whole slab's are often states of its untreated back, so the upper half's take only levels with a third or more of their weight above about the starting slab's middle, and can jump by 1 eV or more as a level crosses that share. They are a thin slab's, which may be surface states, and aren't the bulk's ionisation energy or electron affinity.", "edges": {"r²SCAN+rVV10": {"before": {"whole_slab": [-4.96, -2.39], "upper_half": [-4.97, -2.39]}, "after": {"whole_slab": [-6.13, -3.73], "upper_half": [-6.13, -3.45]}}, "HSE06": {"before": {"whole_slab": [-5.65, -1.96], "upper_half": [-5.66, -1.96]}, "after": {"whole_slab": [-6.86, -3.33], "upper_half": [-6.86, -3.05]}}}, "rise_of_the_vacuum_level_over_the_held_atoms'_potential": {"r²SCAN+rVV10": 1.37, "RPBE": 1.32, "rev-vdW-DF2": 1.31, "HSE06": 1.4}}, "other_structures": {"others_that_r²SCAN+rVV10_relaxed_to_within_0.01_to_0.2_eV_a_cell": 4, "some_with_other_sites_or_bonds (which needn't be the next lowest)": [{"r²SCAN+rVV10_energy_above_this_one_eV_a_cell": 1.41, "added_atoms": "8 F bonded to 2 Sr; 8 H bonded to 1 O. Broken bonds of the surface's own: 0. New ones: 4."}]}, "structure": {"about": "Relaxed in r²SCAN+rVV10, in Cartesian Å, and without its 68 deepest atoms.", "cell": [[11.005, 0.0, 0.0], [0.0, 11.005, 0.0], [0.0, 0.0, 32.0]], "added": ["H 1.47 2.09 14.83", "H 6.97 7.59 14.82", "H 9.79 10.62 14.55", "H 4.28 5.12 14.55", "H 8.02 3.54 14.40", "H 2.52 9.05 14.40", "F 9.68 1.18 14.27", "F 4.18 6.68 14.27", "F 7.09 9.36 13.90", "F 1.59 3.86 13.90", "F 4.16 9.92 13.87", "F 9.66 4.42 13.87", "H 5.24 10.90 13.12", "H 10.74 5.40 13.12", "F 0.01 0.05 12.32", "F 5.51 5.55 12.32"], "others": ["H 6.88 4.30 15.13", "H 1.38 9.82 15.13", "H 3.29 3.92 14.67", "H 8.79 9.43 14.67", "H 0.28 1.11 14.61", "H 5.78 6.61 14.61", "O 1.26 1.20 14.51", "O 6.76 6.70 14.51", "O 4.21 4.14 14.42", "O 9.71 9.64 14.42", "O 7.07 3.75 14.37", "O 1.57 9.26 14.37", "H 2.52 2.89 13.02", "H 8.02 8.39 13.02", "Sr 5.25 8.23 12.57", "Sr 10.75 2.73 12.57", "Sr 11.00 8.42 12.47", "Sr 5.49 2.91 12.46", "Sr 8.07 5.47 12.43", "Sr 2.70 5.57 12.43", "Sr 8.20 0.07 12.43", "Sr 2.57 10.97 12.43", "O 5.64 0.43 12.39", "O 0.13 5.93 12.39", "O 8.55 7.90 12.35", "O 3.04 2.40 12.35", "O 2.67 8.06 12.25", "O 8.18 2.56 12.25", "O 6.81 9.50 10.71", "O 1.30 4.00 10.71", "O 4.08 9.72 10.54", "O 9.58 4.22 10.53", "O 1.27 9.55 10.51", "O 6.77 4.05 10.51", "Ti 2.70 8.25 10.49", "Ti 8.20 2.75 10.49", "O 9.55 9.71 10.48", "O 4.04 4.21 10.48", "Ti 10.96 5.57 10.39", "Ti 5.46 0.07 10.39", "O 6.95 6.77 10.38", "O 1.45 1.26 10.38", "Ti 8.18 8.30 10.37", "Ti 2.67 2.80 10.37", "O 4.22 6.94 10.28", "O 9.72 1.44 10.28", "Ti 5.48 5.52 10.27", "Ti 10.98 0.02 10.27", "O 6.96 1.26 10.23", "O 1.46 6.76 10.23", "O 4.22 1.42 10.18", "O 9.72 6.93 10.17"]}, "run_times": ["r²SCAN+rVV10 relaxation of the starting surface in our DFT code, with other functionals' single points, 2 runs (120 atoms): 995 to 2,414 s each on 16 vCPUs (Intel Xeon).", "r²SCAN+rVV10 relaxations of a gas in our DFT code, with other functionals' single points, 4 runs (2 to 5 atoms): 167 to 1,851 s each on 8 vCPUs (AMD EPYC, Intel Xeon).", "relaxations with the treatment undone, on the learned potential PET-MAD-S (1.6): 87 s on 16 vCPUs (AMD EPYC).", "HSE06 single points in our DFT code, from r²SCAN+rVV10's states, 2 runs (120 to 136 atoms): 66 to 189 s each on one H100.", "basin hopping on the learned potentials PET-MAD-XS and PET-MAD-S (1.6), 3 runs (136 atoms): 2,531 to 4,024 s each on 16 vCPUs (Intel Xeon).", "random changes to structures, with no calculation, 2 runs: 8 to 10 s each on 4 vCPUs (Intel Xeon).", "relaxations with a learned potential, and not DFT, 3 runs (136 atoms): 2 to 46 s each on one shared H100.", "r²SCAN+rVV10 relaxations of a coverage's candidates in our DFT code, with other functionals' single points (136 atoms): 4,163 s on 16 vCPUs (AMD EPYC).", "r²SCAN+rVV10 relaxations of the surfaces that products leave behind, in our DFT code, with other functionals' single points (131 atoms): 6,995 s on 16 vCPUs (Intel Xeon)."]}